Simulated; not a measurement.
{"material": "ZrO2 with Gd on 6.25% of the cation sites, Si on 3.12% of the cation sites and compensating vacancies on 1.56% of the O sites, stress-free", "series": ["Fluorite oxides with 2 Gd on cation sites, 1 Si on cation sites and 1 anion vacancy, in a cell of 32 formula units, stress-free: the host changes", "ZrO2 with 2 X on cation sites, 1 Si on cation sites and 1 anion vacancy, in a cell of 32 formula units, stress-free: the element X changes", "ZrO2 with 2 Gd on cation sites, 1 X on cation sites and 1 anion vacancy, in a cell of 32 formula units, stress-free: the element X changes", "ZrO2 with 2n Gd on cation sites, n Si on cation sites and n anion vacancies, in a cell of 32 formula units, stress-free: the number n changes"], "method": "Plane-wave PAW DFT in our DFT code, with static nuclei, in a neutral periodic cell of 32 formula units, Zr29Gd2SiO63. Structures were searched with the learned potential PET-MAD, which also proposed the steps, and relaxed on r²SCAN+rVV10's forces at the k-point (¼, ¼, ¼). Values in r²SCAN, PBEsol and LDA are each relaxed again in that functional, on its own lattice, and HSE06's are single points on the r²SCAN+rVV10 structures. Energies, gaps and charges are taken on four k-points that include Γ, after a search for lower electronic states, which also tries spin in the main method, and in the others if the gap is narrow. A gap is between the last filled and the first empty level there, a defect's included. The smooth cutoff is centred at 570 eV, or 510 eV in HSE06. The cell's edges are free and its angles held, but for the monoclinic phase's own. The polar phase's long axis is a, its polar and spacer layers alternate along b, and its polar axis is c. Space groups are those of the pure oxides. Each phase was tested for a plateau by relaxing its atoms further, towards 0.001 eV/Å, and then its cell if they moved, and any fall of over 0.5 meV per formula unit was kept. The cations are in one fixed quasi-random arrangement. The 4f shell of Gd is held in the core. Coordinations are Hoppe's effective ones, with their weighted bond lengths. PET-MAD tried each compensating vacancy or guest anion on each site in turn, separately in each stress-free phase. The search for the tetragonal phase leans against forms in which Hf and Zr lose their eighth bond, and of two searches for a sevenfold phase, one that keeps it whole is preferred to one that half collapses. Two cells' levels are lined up by the mean electrostatic potential at their O atoms. There is no vibrational, surface or interface energy.", "known_errors": ["The checks against measurements give mean differences, for r²SCAN+rVV10 unless another method is named. Our marks were set beforehand. A value's is in brackets, and changes between compositions or stresses have to be within 50% of their size, with 80% going the right way.", "The polar phase's lattice constants, against measured ones of HfO2 with Ce, Y or Zr and of ZrO2: 0.6% off on 16 values (mark 1%). This met our marks.", "The HSE06 gap, against a film of Hf0.5Zr0.5O2: 6% too high on 1 value (mark 10%). This met our marks.", "The tetragonal phase's energy over the monoclinic's at 0 K, against the heats of that change in hot HfO2 and ZrO2: 28% too high on 2 values (mark 30%); the change is 98% off. This missed our marks.", "Whether the dopants with which one lab found a high remanent polarisation (Y, La, Sr, Ba, Nd, Sm and Er) favour polar over monoclinic HfO2, at 6.25%, more than those with a low one (Al, Ga, In, Mg, Co and Ni): 42 of 42 pairs go the right way. This met our marks. The order within either group wasn't tested.", "Which way HfO2's phases move with more Y, Sr, Ba, Mg or Ce, against experiment: 5 of 6 go the right way. This met our marks. The wrong one is Mg's.", "Other dopants weren't checked, nor the effects of vacancies or strain.", "VASP's r²SCAN+rVV10 differs by 6% on 23 energies (of 36 meV per formula unit on average).", "In undoped crystals, on 33 energies (of 47 meV per formula unit on average), the differences from the RPA are 6% for r²SCAN+rVV10, 33% for r²SCAN, 13% for PBEsol, 35% for LDA and 50% for HSE06.", "A doped cell's stress-free phases are searched twice, the second time harder. So a lower form may remain.", "Another quasi-random arrangement of the dopants changed 84 energies between phases by 24% on average, and 28 meV per formula unit at most."], "energy_over_the_polar_phase_meV_per_formula_unit": {"monoclinic (P2₁/c)": {"r²SCAN+rVV10": -18.5, "r²SCAN": -36.0, "PBEsol": -36.7, "LDA": -21.2, "HSE06": -51.3, "methods_agree_on_the_sign": "yes"}, "antipolar orthorhombic (Pbca)": {"r²SCAN+rVV10": -2.4, "r²SCAN": 0.9, "PBEsol": -1.9, "LDA": -4.3, "HSE06": 3.3, "methods_agree_on_the_sign": "no"}, "tetragonal (P4₂/nmc)": {"r²SCAN+rVV10": -35.5, "r²SCAN": -28.6, "PBEsol": -33.6, "LDA": -51.5, "HSE06": -27.2, "methods_agree_on_the_sign": "yes"}}, "lowest_of_these": {"r²SCAN+rVV10": "tetragonal", "r²SCAN": "monoclinic", "PBEsol": "monoclinic", "LDA": "tetragonal", "HSE06": "monoclinic"}, "r²SCAN+rVV10_over_the_polar_phase_in_two_other_quasi_random_arrangements_searched_once_meV_per_formula_unit": [{"monoclinic": -3.6, "antipolar": 2.5, "tetragonal": -34.5}, {"monoclinic": -20.4, "antipolar": 1.7, "tetragonal": -48.1}], "changes": {"from": "ZrO2, stress-free", "the monoclinic (P2₁/c) phase's energy over the polar phase's, in meV per formula unit": {"r²SCAN+rVV10": 15.7, "r²SCAN": 14.4, "PBEsol": 16.0, "LDA": 18.3, "HSE06": 11.4, "methods_agree_on_the_sign": "yes"}, "the antipolar orthorhombic (Pbca) phase's energy over the polar phase's, in meV per formula unit": {"r²SCAN+rVV10": 11.4, "r²SCAN": 10.9, "PBEsol": 9.3, "LDA": 8.9, "HSE06": 10.7, "methods_agree_on_the_sign": "yes"}, "the tetragonal (P4₂/nmc) phase's energy over the polar phase's, in meV per formula unit": {"r²SCAN+rVV10": -62.3, "r²SCAN": -59.0, "PBEsol": -59.6, "LDA": -61.6, "HSE06": -58.9, "methods_agree_on_the_sign": "yes"}, "the polar phase's gap, in eV": {"r²SCAN+rVV10": -0.28, "r²SCAN": -0.26, "PBEsol": -0.23, "LDA": -0.25, "HSE06": -0.3, "methods_agree_on_the_sign": "yes"}, "the polar phase's last filled and first empty levels, in eV": {"HSE06": [0.04, -0.26]}}, "phases": {"polar orthorhombic (Pca2₁)": {"search": "PET-MAD relaxed 91 starts, of which 86 kept this phase, and r²SCAN+rVV10 refined 7.", "r²SCAN+rVV10": {"a_b_c_A": [5.274, 5.084, 5.109], "volume_per_cation_site_A3": 34.24, "by_element": {"Gd": {"coordination": 6.7, "bond_A": 2.297, "bader_charge_e": 2.21}, "Zr": {"coordination": 6.5, "bond_A": 2.139, "bader_charge_e": 2.69}, "Si": {"coordination": 4.0, "bond_A": 1.679, "bader_charge_e": 3.3}, "O": {"coordination": 3.2, "bond_A": 2.112, "bader_charge_e": -1.36}}, "mean_anion_shifts_from_fluorite_A": {"tetragonal_along_a": 0.338, "polar_along_c": 0.241, "antipolar_along_c": 0.227}, "rms_shift_from_the_pure_phase_A": 0.18}, "r²SCAN": {"a_b_c_A": [5.291, 5.095, 5.122]}, "PBEsol": {"a_b_c_A": [5.259, 5.072, 5.096]}, "LDA": {"a_b_c_A": [5.21, 5.037, 5.058]}, "gap_eV": {"r²SCAN+rVV10": 4.12, "r²SCAN": 4.14, "PBEsol": 3.64, "LDA": 3.65, "HSE06": 5.22}, "lowest_sites_found": [{"what": "anion vacancy", "bonded_sites": ["Si", "Zr", "Zr"], "nearest_dopant_A": 2.1}]}, "monoclinic (P2₁/c)": {"search": "PET-MAD relaxed 91 starts, of which 91 kept this phase, and r²SCAN+rVV10 refined 11.", "r²SCAN+rVV10": {"a_b_c_A": [5.363, 5.167, 5.201], "angles_deg": [90.0, 90.0, 99.2], "volume_per_cation_site_A3": 35.57, "by_element": {"Gd": {"coordination": 6.5, "bond_A": 2.281, "bader_charge_e": 2.2}, "Zr": {"coordination": 6.5, "bond_A": 2.134, "bader_charge_e": 2.68}, "Si": {"coordination": 4.0, "bond_A": 1.675, "bader_charge_e": 3.3}, "O": {"coordination": 3.2, "bond_A": 2.11, "bader_charge_e": -1.36}}}, "r²SCAN": {"a_b_c_A": [5.379, 5.183, 5.211], "angles_deg": [90.0, 90.0, 99.3]}, "PBEsol": {"a_b_c_A": [5.34, 5.156, 5.203], "angles_deg": [90.0, 90.0, 99.5]}, "LDA": {"a_b_c_A": [5.285, 5.112, 5.173], "angles_deg": [90.0, 90.0, 99.5]}, "gap_eV": {"r²SCAN+rVV10": 4.18, "r²SCAN": 4.25, "PBEsol": 3.71, "LDA": 3.68, "HSE06": 5.28}, "last_filled_and_first_empty_levels'_shifts_from_the_polar_phase_eV": {"HSE06": [0.0, 0.05]}, "lowest_sites_found": [{"what": "anion vacancy", "bonded_sites": ["Si", "Zr", "Zr"], "nearest_dopant_A": 2.2}]}, "antipolar orthorhombic (Pbca)": {"search": "PET-MAD relaxed 91 starts, of which 91 kept this phase, and r²SCAN+rVV10 refined 5.", "r²SCAN+rVV10": {"a_b_c_A": [5.26, 5.06, 5.112], "volume_per_cation_site_A3": 34.01, "by_element": {"Gd": {"coordination": 6.8, "bond_A": 2.305, "bader_charge_e": 2.21}, "Zr": {"coordination": 6.6, "bond_A": 2.144, "bader_charge_e": 2.68}, "Si": {"coordination": 4.0, "bond_A": 1.683, "bader_charge_e": 3.3}, "O": {"coordination": 3.2, "bond_A": 2.117, "bader_charge_e": -1.36}}}, "r²SCAN": {"a_b_c_A": [5.27, 5.075, 5.126]}, "PBEsol": {"a_b_c_A": [5.247, 5.048, 5.098]}, "LDA": {"a_b_c_A": [5.206, 5.007, 5.051]}, "gap_eV": {"r²SCAN+rVV10": 4.25, "r²SCAN": 4.24, "PBEsol": 3.74, "LDA": 3.78, "HSE06": 5.37}, "last_filled_and_first_empty_levels'_shifts_from_the_polar_phase_eV": {"HSE06": [-0.12, 0.02]}, "lowest_sites_found": [{"what": "anion vacancy", "bonded_sites": ["Si", "Zr", "Zr"], "nearest_dopant_A": 2.1}]}, "tetragonal (P4₂/nmc)": {"search": "PET-MAD relaxed 91 starts, of which 91 kept this phase, and r²SCAN+rVV10 refined 18.", "r²SCAN+rVV10": {"a_b_c_A": [5.104, 5.172, 5.104], "volume_per_cation_site_A3": 33.68, "by_element": {"Gd": {"coordination": 7.8, "bond_A": 2.349, "bader_charge_e": 2.23}, "Zr": {"coordination": 6.6, "bond_A": 2.151, "bader_charge_e": 2.69}, "Si": {"coordination": 4.0, "bond_A": 1.67, "bader_charge_e": 3.31}, "O": {"coordination": 3.2, "bond_A": 2.128, "bader_charge_e": -1.36}}, "rms_shift_from_the_pure_phase_A": 0.2, "share_of_Hf_and_Zr_with_eight_bonds_of_those_that_vacancies_allow": 0.83}, "r²SCAN": {"a_b_c_A": [5.114, 5.197, 5.114]}, "PBEsol": {"a_b_c_A": [5.092, 5.151, 5.092]}, "LDA": {"a_b_c_A": [5.054, 5.094, 5.054]}, "gap_eV": {"r²SCAN+rVV10": 4.52, "r²SCAN": 4.52, "PBEsol": 4.03, "LDA": 4.06, "HSE06": 5.66}, "last_filled_and_first_empty_levels'_shifts_from_the_polar_phase_eV": {"HSE06": [-0.15, 0.29]}, "lowest_sites_found": [{"what": "anion vacancy", "bonded_sites": ["Zr", "Zr", "Zr", "Zr"], "nearest_dopant_A": 4.0}]}, "non-polar orthorhombic (Pbcn)": {"search": "PET-MAD relaxed 147 starts, of which 0 kept this phase, and r²SCAN+rVV10 refined 2.", "not_found": "In r²SCAN+rVV10 it relaxed to a structure nearer to the tetragonal phase. It ended 0.28 Å rms from the pure tetragonal phase, with 2 atoms over 0.7 Å from its sites, and 13% of the way to the polar phase. That end lies at +4.8 meV per formula unit from the polar phase."}}, "r²SCAN+rVV10_structure_of_the_polar_phase": {"cell_A": [[10.547, 0.0, 0.0], [0.0, 10.168, 0.0], [0.0, 0.0, 10.217]], "fractional_positions": {"Gd": "0.0108 0.0094 0.0022; 0.5091 0.5048 0.4951", "Zr": "0.0157 0.0044 0.5064; 0.9816 0.2357 0.2649; 0.9883 0.2419 0.7465; 0.0092 0.5087 0.9979; 0.0128 0.5119 0.5004; 0.9857 0.7455 0.2613; 0.9829 0.7415 0.7510; 0.2343 0.0094 0.2499; 0.2367 0.0070 0.7527; 0.2643 0.2463 0.9962; 0.2637 0.2367 0.4971; 0.2364 0.5082 0.7513; 0.2734 0.7424 0.0017; 0.2599 0.7400 0.4980; 0.5149 0.0124 0.9966; 0.5112 0.0026 0.4986; 0.4861 0.2448 0.2487; 0.4847 0.2419 0.7478; 0.5189 0.5100 0.9965; 0.4901 0.7441 0.2455; 0.4824 0.7423 0.7456; 0.7317 0.0115 0.2485; 0.7346 0.0082 0.7489; 0.7680 0.2458 0.9973; 0.7626 0.2432 0.5037; 0.7406 0.5109 0.2461; 0.7344 0.5095 0.7481; 0.7677 0.7463 0.9973; 0.7600 0.7422 0.4986", "Si": "0.2473 0.4902 0.2597", "O": "0.1343 0.1648 0.1373; 0.1144 0.1383 0.3823; 0.1358 0.1396 0.6268; 0.1238 0.1529 0.8730; 0.1660 0.4039 0.3727; 0.0767 0.4014 0.6614; 0.1767 0.4089 0.9258; 0.1499 0.5696 0.1561; 0.1043 0.6572 0.3955; 0.1335 0.6408 0.6360; 0.1135 0.6474 0.8914; 0.0782 0.8980 0.1840; 0.1822 0.9095 0.4303; 0.0679 0.9066 0.6791; 0.1906 0.9053 0.9245; 0.3826 0.1185 0.1250; 0.3627 0.0958 0.3760; 0.3832 0.1114 0.6221; 0.3678 0.1089 0.8748; 0.3186 0.3721 0.1744; 0.4191 0.3276 0.4171; 0.3215 0.3496 0.6645; 0.4285 0.3463 0.9220; 0.4072 0.6270 0.1100; 0.3412 0.5915 0.3479; 0.3754 0.6140 0.6240; 0.3652 0.6084 0.8712; 0.3200 0.8462 0.1758; 0.4315 0.8271 0.4277; 0.3191 0.8477 0.6709; 0.4321 0.8444 0.9229; 0.6351 0.1466 0.1229; 0.6091 0.1401 0.3737; 0.6337 0.1408 0.6237; 0.6141 0.1478 0.8747; 0.5796 0.4032 0.1703; 0.6870 0.3964 0.4086; 0.5756 0.4031 0.6845; 0.6876 0.4118 0.9288; 0.6477 0.6405 0.1225; 0.6216 0.6474 0.3666; 0.6353 0.6472 0.6272; 0.6158 0.6462 0.8738; 0.5676 0.9108 0.1733; 0.6776 0.9090 0.4255; 0.5663 0.9101 0.6770; 0.6805 0.9135 0.9272; 0.8750 0.1230 0.1359; 0.8644 0.1102 0.3780; 0.8858 0.1070 0.6266; 0.8584 0.1176 0.8714; 0.8702 0.3754 0.1619; 0.9321 0.3420 0.4305; 0.8220 0.3454 0.6732; 0.9361 0.3442 0.9185; 0.8996 0.6261 0.1224; 0.8642 0.6062 0.3754; 0.8836 0.6080 0.6238; 0.8669 0.6010 0.8756; 0.8218 0.8535 0.1721; 0.9237 0.8473 0.4264; 0.8170 0.8438 0.6732; 0.9233 0.8373 0.9142"}}, "run_times": ["one phase's search with PET-MAD, and its r²SCAN+rVV10 relaxations in our DFT code, 20 runs (95 atoms): 502 to 2,337 s each on 8 vCPUs (AMD EPYC, Intel Xeon).", "tighter r²SCAN+rVV10 relaxations of the phases in our DFT code, 12 runs (95 atoms): 69 to 262 s each on 8 vCPUs (AMD EPYC, Intel Xeon).", "r²SCAN+rVV10 single points in our DFT code, with a search for lower electronic states and Bader charges (95 atoms): 1,869 s on 8 vCPUs (Intel Xeon).", "the phases, bands and saddle relaxed again in r²SCAN, in our DFT code, with steps from PET-MAD (95 atoms): 1,881 s on 8 vCPUs (Intel Xeon).", "tighter r²SCAN relaxations of the phases in our DFT code (95 atoms): 199 s on 8 vCPUs (Intel Xeon).", "r²SCAN single points in our DFT code, with a search for lower electronic states (95 atoms): 484 s on 8 vCPUs (Intel Xeon).", "the phases, bands and saddle relaxed again in PBEsol, in our DFT code, with steps from PET-MAD (95 atoms): 921 s on 8 vCPUs (Intel Xeon).", "tighter PBEsol relaxations of the phases in our DFT code (95 atoms): 172 s on 8 vCPUs (Intel Xeon).", "PBEsol single points in our DFT code, with a search for lower electronic states (95 atoms): 953 s on 8 vCPUs (Intel Xeon).", "the phases, bands and saddle relaxed again in LDA, in our DFT code, with steps from PET-MAD (95 atoms): 789 s on 8 vCPUs (Intel Xeon).", "tighter LDA relaxations of the phases in our DFT code (95 atoms): 136 s on 8 vCPUs (Intel Xeon).", "LDA single points in our DFT code, with a search for lower electronic states (95 atoms): 965 s on 8 vCPUs (Intel Xeon).", "HSE06 single points in our DFT code, with a search for lower electronic states (95 atoms): 1,322 s on 16 vCPUs (AMD EPYC).", "r²SCAN+rVV10 single points in our DFT code, with a search for lower electronic states, 2 runs (95 atoms): 199 to 230 s each on 8 vCPUs (AMD EPYC, Intel Xeon).", "HSE06 single points in our DFT code, with a search for lower electronic states (95 atoms): 13 s on one H100."]}